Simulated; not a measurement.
{"formula": "TaNbAuZn", "space_group": "Cmm2", "property": "Mössbauer parameters", "of": {"nucleus": "197Au"}, "method": {"name": "r²SCAN", "program": "dft", "known_error": "Those of linear gold(I) were 11 to 38% too small, and those of square-planar gold(III) up to 1.9 mm/s off, most of all where the measured one is near zero."}, "notes": ["Spin–orbit coupling is left out, which can move the gradients at and beside Ta and Au. In our tests it moved some heavy elements' by next to nothing, and Bi's in Bi₂Se₃ by over half."], "values": {"sites": {"Au": {"isomer_shift_mm_per_s": null, "quadrupole_splitting_mm_per_s": 0.68, "Vzz_1e21_V_per_m2": 5.95, "asymmetry": 0.72, "Vzz_axis": "along a"}}}, "structure": {"cell": {"a": 3.637, "b": 4.283, "c": 8.622}, "sites": [["Ta", "2a", 0, 0, 0], ["Nb", "2b", 0, 0.5, 0.2658], ["Au", "2a", 0, 0, 0.5244], ["Zn", "2b", 0, 0.5, 0.7584]], "relaxed_in": "r²SCAN", "starting_structure": "a calculated one from the Alexandria database"}, "ground_state": {"method": "r²SCAN", "program": "dft", "energy_above_hull_meV_per_atom": 85, "magnetic_order": "none"}, "notes_on_the_results": {"notes": ["The parameters are for atoms at rest. Velocities are for the γ ray of 77.3 keV. The splitting has the sign of eQVzz, for the ground level's tabulated quadrupole moment Q of +547 mb (Stone, IAEA, INDC(NDS)-0833, 2021).", "At Au the isomer shift comes out as +2.39 mm/s.", "By Löwdin's projections in the DFT code, Au's d orbitals hold 9.66 electrons, and dxy + dx²−y² − (dxz + dyz)/2 − dz² is −0.01, with z along the axis of Vzz. These counts move charge from anions to cations, so they compare only between sites with like neighbours, and to about 0.03 electron. A positive imbalance makes Vzz more positive, but uneven p orbitals, which aren't counted, often outweigh it.", "The isomer shift is against a source in Pt, from the density at the nucleus by a straight line that is fitted to the measured shifts of 12 sites. It misses those by nearly a fifth of their range, so the shift isn't given as a value."]}, "run_times": {"this_property": ["r²SCAN single point with electric field gradients (4 atoms, 15,376 k-points): 99 s on 16 vCPUs (Intel Xeon).", "r²SCAN single point with electric field gradients on a coarser k-mesh as a check (4 atoms, 5,808 k-points): 71 s on 4 vCPUs (Intel Xeon).", "r²SCAN single point (4 atoms, 3,240 k-points): 70 s on 4 vCPUs (Intel Xeon).", "Together these used 36 vCPU-minutes."]}}